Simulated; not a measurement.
{"formula": "SrLa3Al2", "space_group": "Pmc2_1", "property": "relaxed structure and formation energy", "method": {"name": "r²SCAN", "program": "dft", "known_error": "On alloys and other crystals with few anions or none in our tests, it missed measured formation enthalpies by 0.05 eV per atom and volumes by 1.5% on average. Its competing phases and elements may have used any of our builds. Put on one zero, their energies agreed within 0.13 meV per atom in nine of ten, but about one magnetic run in fifty ended in another state."}, "notes": ["The hull is built from a list of measured and predicted phases of these elements, in the same method. Most of those were relaxed by a learned potential and then loosely by DFT, which in a few left the potential's cell as it was.", "The states at the Fermi level are averaged over about 0.1 eV.", "A label such as La1 counts that element's sites, in the structure's order.", "The formation energy is relative to fcc Sr (ferromagnetic in r²SCAN, unlike the real metal; the moments lower that metal by about 8 meV per Sr atom), double hcp La and fcc Al.", "Our list of phases has no other structure of this formula, so none was compared."], "caution": "Some of these results are doubtful; see the notes after them.", "structure": {"cell": {"a": 5.488, "b": 9.752, "c": 7.12}, "sites": [["Sr", "2a", 0, 0.0296, 0], ["La", "2a", 0, 0.3345, 0.2834], ["La", "2b", 0.5, 0.1715, 0.7261], ["La", "2b", 0.5, 0.4639, 0.0059], ["Al", "2a", 0, 0.341, 0.7668], ["Al", "2b", 0.5, 0.1622, 0.2454]], "relaxed_in": "r²SCAN", "before_relaxation": {"source": "a guess, made by putting other elements into a known structure and scaling its cell", "space_group": "Pmc2_1", "cell": {"a": 5.485, "b": 9.878, "c": 6.989}, "sites": [["Sr", "2a", 0, 0.0321, 0], ["La", "2a", 0, 0.3276, 0.2993], ["La", "2b", 0.5, 0.1689, 0.7249], ["La", "2b", 0.5, 0.4618, 0.0193], ["Al", "2a", 0, 0.3427, 0.787], ["Al", "2b", 0.5, 0.1555, 0.2367]]}}, "values": {"formation_energy_eV_per_atom": -0.256, "energy_above_hull_meV_per_atom": 63, "cohesive_energy_eV_per_atom": 3.72, "band_gap_eV": 0.0, "states_at_fermi_level_per_eV_per_atom": 0.9, "unenhanced_sommerfeld_coefficient_mJ_per_K2_per_mol_of_atoms": 2.12, "density_g_per_cm3": 4.87, "volume_Å3_per_atom": 31.75, "magnetic_order": "none", "list_of_orders": [{"order": "parallel spins", "energy_meV_per_magnetic_atom": -1.5}, {"order": "no moments", "energy_meV_per_magnetic_atom": 0}], "dimensions_of_bonding": 3, "is_polar": true, "nearest_neighbours_Å": {"La–Al": 3.17, "Sr–Al": 3.46}, "neighbours": {"Sr": "5 Al (1 at 3.46, 2 at 3.50 and 2 at 3.78 Å), 6 La at 3.59 to 3.87 Å and 2 Sr at 3.61 Å", "La1": "5 Al at 3.17 to 3.68 Å, 2 Sr at 3.59 and 3.87 Å and 4 La (2 at 3.61 and 2 at 3.73 Å)", "La2": "5 Al at 3.22 to 3.70 Å, 2 La at 3.48 and 3.89 Å and 4 Sr (2 at 3.64 and 2 at 3.74 Å)", "La3": "6 Al at 3.40 to 4.09 Å and 8 La at 3.48 to 3.89 Å", "Al1": "9 La at 3.17 to 3.82 Å and 1 Sr at 3.46 Å", "Al2": "7 La at 3.23 to 4.09 Å and 4 Sr (2 at 3.50 and 2 at 3.78 Å)"}, "lowest_mixture_of_other_formulas": [{"formula": "LaAl", "space_group": "Cmcm", "share_of_atoms": 0.5, "formation_energy_eV_per_atom": -0.466, "structure_is_from": "the Materials Project"}, {"formula": "La3Al", "space_group": "P6_3/mmc", "share_of_atoms": 0.333, "formation_energy_eV_per_atom": -0.259, "structure_is_from": "the Materials Project"}, {"formula": "Sr", "share_of_atoms": 0.167}], "energy_above_that_mixture_meV_per_atom": 63}, "notes_on_the_results": {"notes": ["DFT reaches this structure both by itself and after a learned potential has taken the relaxation's first steps. No distortion of lower symmetry was looked for, except any that an order of spins or orbitals brings, so the crystal may be unstable against one.", "This is the lowest state found from eight collinear starts. The list's distances and energies, per magnetic atom, are from rougher runs with fewer k-points, on the structure relaxed from parallel spins. With the two compared states relaxed and with the full k-points, the lowest of them loses its moments. The atoms that count as magnetic here are 1/3 of the La."]}, "run_times": {"relaxation_and_ground_state": ["The learned potential PET-MAD, first guess at the structure, which DFT may not use (12 atoms): 12 s on 4 vCPUs (AMD EPYC).", "r²SCAN single point, 11 runs (12 atoms): from 17 s (96 k-points, light settings) to 1.8 min (90 k-points, spin-polarised, light settings) on 4 vCPUs (AMD EPYC), summing to 7.9 min.", "r²SCAN single point, 13 runs: from 16 s (12 atoms, 240 k-points) to 69 s (12 atoms, 240 k-points, spin-polarised) on 16 vCPUs (AMD EPYC), summing to 7.1 min.", "r²SCAN relaxation, 4 runs (12 atoms, spin-polarised, 7 steps): from 38 s (54 k-points) to 64 s (120 k-points) on 16 vCPUs (AMD EPYC), summing to 3.4 min.", "r²SCAN single point with band energies (12 atoms, 120 k-points, bands at 135 k-points): 23 s on 16 vCPUs (AMD EPYC).", "Together these used 3.4 vCPU-hours."]}}